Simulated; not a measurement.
{"subject": "A step of wet etching: the Ti–N bond of Ti(OH)₃–NHTi(OH)₃, attacked in water by H₃O⁺ (hydrolysis), with 3 further water molecules", "context": "The cluster is a free molecule that stands for one site of the oxidised surface of a nitride of Ti, with no lattice to hold it. A metal starts with at most four neighbours here, fewer than it has in many solids, and so may react far more easily than its film. Its levels include its uptake of water, which is taken to be fast, so they aren't like for like with a nonmetal's. It can take up only the case's own few waters, which it shares with any second metal, so it may still have too few. The etchant is met in acid baths. Clusters and etchants are crossed systematically, so this needn't be a workable etch, and one step's rate isn't a film's etch rate.", "cluster_smiles": "[OH][Ti]([OH])([OH])[NH:2][Ti:1]([OH])([OH])[OH]", "etchant_smiles": "[OH3+:3]", "numbered_atoms": "1 is the centre, 2 leaves it, and 3 or an atom like it attacks. Protons on N, O, S and halogens are free to move, so the names are of the starting forms.", "total_charge": 1, "method": {"search": "A learned potential (OrbMol-v2), with a correction for the solvent that we fitted to DFT, searched at random for the complexes, intermediates and saddles, with protons passing directly or by way of the other molecules. It kept only paths on which the named etchant breaks the named bond, though a water may bind the centre too, and which leave the cluster's other bonds whole. So an attack by another of the molecules, on another bond or on a capping group may be faster. It also left out structures with a further bridge to a metal, which can be much lower. Most of that search ran on a quicker network that we taught to copy the potential, which then refined the lowest. A second search tried more of the waters on each metal, and other ways of sharing them and their protons, at the minima and saddles of the likelier paths, and a third did so again at those that then seemed to decide the barrier. DFT converged those that seemed clearly lower, and ωB97M-V chose among them. B3LYP-D4 binds each of a metal's ligands about 10 kJ/mol more weakly than ωB97M-V. That, and its liking for H₃O⁺, were then allowed for in choosing those forms, the paths and the side wells. All structures are closed shells, so no path by way of radicals, or of the solid's own electrons and holes, was searched.", "structures_and_vibrations": "B3LYP-D4 in PySCF, in a C-PCM continuum of water with SMD's radii (but at least 2 Å for metals), then converged the lowest candidates, followed each saddle downhill to both its ends by relaxations in short steps, and gave the vibrations, by differences of its forces. Its basis is def2-SVP on H to F, and def2-TZVP on heavier atoms without the main groups' f functions, with diffuse functions on N, chalcogens and halogens. Every structure, vibration and energy here is from DFT or beyond. ", "energies": "Final energies are single points by PySCF, in the def2-TZVPD basis with density fitting, in SMD's continuum of water at 25 °C, with SMD18's radii for Br and I and at least 2 Å for each metal. Elements past Kr have def2's scalar-relativistic core potentials, and there is no other relativity, no spin–orbit coupling and no counterpoise correction. The second continuum is C-PCM, with 1.2 times the van der Waals radii (1.32 Å for H, and at least 2.4 Å for metals) and no surface tensions. The values in a vacuum are on the same structures. There most ions with two or more negative charges don't bind their last electrons, which only the basis holds in. CCSD(T) is a composite estimate of its basis limit in a vacuum, with ωB97M-V's solvation energy added: Hartree–Fock in quadruple zeta, MP2's correlation extrapolated from triple and quadruple zeta (both by PySCF), and Psi4's DLPNO-CCSD(T) less its local MP2 in triple zeta, with its normal cut-offs, but for a tight one on pairs and looser ones on triples. The bases are jun-cc-pV(n+d)Z for H, B to F and Al to Cl, cc-pwCVnZ for the d block, and aug-cc-pwCVnZ less its highest diffuse shell for the heavier p block, with core potentials from Cu on. The d block's outer cores and the heavier p block's d shells are correlated, and other cores are frozen. On 14 small reactions of ours, the local approximation was 0.014 eV (0.6% of their mean size) from canonical CCSD(T) on average, and at most 0.04 eV (3%), and bound every complex a little too weakly.", "charges_and_bond_orders": "Charges, Wiberg's bond orders (both in intrinsic atomic orbitals) and frontier levels are ωB97M-V's in SMD. Atoms are numbered by their lines in that point's own structure, and angles are in degrees.", "free_energies": "A free energy adds to each method's energy the zero-point and thermal terms of a rigid rotor and harmonic oscillator, with Grimme's free-rotor entropy for soft modes, at 1 mol/L. Each state is the lowest arrangement that was found for it, with no symmetry number or entropy of conformers, so values are for one bond. Changes of conformer and of hydrogen bonds, the moves of protons away from an intermediate's centre or within the reactants' and products' complexes, and a metal's uptake of water are all taken to be fast.", "barriers_and_rates": "The barrier is the largest rise in free energy along the path, from the separate reactants, their complex, or any intermediate that is reached before that rise's top. B3LYP-D4, with estimated thermal terms, judges which minima off the path are so reached. But where such a minimum seemed deep enough to raise the barrier, and its way in lay within about 30 kJ/mol of that top, ωB97M-V at 25 °C settles it for all methods. Every method's barrier is along the path that is lowest by ωB97M-V, which needn't be its own lowest. Rates are Eyring's, with no tunnelling or recrossing. The continuum is that of pure water at 25 °C at every temperature, which is a rough stand-in for a hot or concentrated bath, and its own entropy is counted in the energy. Bringing molecules together costs a gas's entropy here, so a barrier from the separate reactants probably grows too fast with temperature, by roughly 15 kJ/mol in 100 K, and these rates give no reliable activation energy."}, "known_errors": "These calculations missed their check against measurements, in every method. On 31 measured rates of molecules in water, ωB97M-V's barriers are 13 kJ/mol (17%) off on average, which is over a hundredfold in rate. It orders 49 of 53 clearly different pairs of molecules' rates rightly, but its differences are about as far off as the measured ones are large. Against 19 etch rates of Si, Ge and their compounds, each taken as one site's barrier, it's 27 kJ/mol (30%) off, and orders only 16 of 21 clear pairs rightly, so it doesn't predict selectivities. Its 22 activation energies are 30 kJ/mol (51%) too low on average. No molecule tested an oxidation, fluoride's attack on Si, or any bond of Si or Ge but Si–O, and nothing tested HfO₂, ZrO₂, a low-k film or any III–V compound but AlN. For metals, ωB97M-V's barriers are 15 kJ/mol (29%) too low on average for eight exchanges on dissolved Al and Ga. Against nine etch rates of metals' oxides they are 44 (54%) too low, and order only 8 of 14 clear pairs rightly. Water's own path also runs in such a bath, so a barrier above water's doesn't mean that this etchant slows the step. In our own tests, three new searches in place of the one, with an earlier and less thorough way of following them up, moved 102 barriers by 4 kJ/mol (6%) on average, 13 of them by over 10, and by at most 26. Converging and vibrating the structures again in a triple-zeta basis on every atom moved 21 smaller cases' barriers by 1.2 kJ/mol (1.4%) on average, and by at most 4. The forces leave out the grid's response. Adding it, on a finer grid, moved 34 structures' free energies by 0.3 kJ/mol on average (0.4% of a typical barrier), and by at most 3.", "separate_reactants": {"about": "The zero of every level is the cluster alone at 1 mol/L, and the etchant together with its waters at 1 mol/L, each in the continuum. The cluster's form has NH₂(Ti)(Ti) and O(Ti) in place of the named form's NH(Ti)(Ti) and OH(Ti), since none was found that is clearly lower by ωB97M-V. Its metal has taken up no more water there, so the other levels include any that it then binds.", "cluster": {"centre": "Ti6", "centre's_charge": 1.41, "centre's_neighbours": [{"atoms": "Ti6–N5", "group": "NH₂(Ti), which leaves", "length_ang": 2.113, "bond_order": 0.47, "charge": -0.95, "hydrogen_bonds_accepted": 0}, {"atoms": "Ti6–O7", "group": "OH", "length_ang": 1.856, "bond_order": 0.87, "charge": -0.85, "hydrogen_bonds_accepted": 0, "angle_from_the_leaving_atom": 108}, {"atoms": "Ti6–O8", "group": "O", "length_ang": 1.656, "bond_order": 1.83, "charge": -0.77, "hydrogen_bonds_accepted": 0, "angle_from_the_leaving_atom": 107}, {"atoms": "Ti6–O9", "group": "OH", "length_ang": 1.886, "bond_order": 0.77, "charge": -0.84, "hydrogen_bonds_accepted": 1, "angle_from_the_leaving_atom": 105}], "highest_filled_eV": -11.114, "lowest_empty_eV": 0.473}, "etchant_with_its_waters": {"molecules": "H₃O⁺ + 3 H₂O", "highest_filled_eV": -12.24, "imaginary_modes_counted_as_real_per_cm": ["30i"]}}, "mechanism": "hydrolysis, in which the metal's uptake of water isn't counted as a step of its own", "lowest_path_found": [{"point": "the reactants' complex", "molecules": "Ti₂H₁₄NO₉⁺ + H₂O", "free_energy_at_25_C_kJ_per_mol": {"ωB97M-V": -47.3, "PBE0-D3(BJ)": -31.3, "r²SCAN-D4": -42.6, "LC-ωPBE-D3(BJ)": -39.8, "ωB97M-V in C-PCM": -59.5}, "energy_without_thermal_terms_by_ωB97M-V_kJ_per_mol": -131.7, "centre": "Ti6", "centre's_charge": 1.39, "centre's_neighbours": [{"atoms": "Ti6–N5", "group": "NH₂(Ti), which leaves", "length_ang": 2.172, "bond_order": 0.44, "charge": -0.92, "hydrogen_bonds_accepted": 0}, {"atoms": "Ti6–O7", "group": "OH₂", "length_ang": 2.184, "bond_order": 0.3, "charge": -0.7, "hydrogen_bonds_accepted": 0, "angle_from_the_leaving_atom": 164}, {"atoms": "Ti6–O8", "group": "OH", "length_ang": 1.909, "bond_order": 0.74, "charge": -0.82, "hydrogen_bonds_accepted": 1, "angle_from_the_leaving_atom": 89}, {"atoms": "Ti6–O9", "group": "O", "length_ang": 1.64, "bond_order": 1.97, "charge": -0.66, "hydrogen_bonds_accepted": 0, "angle_from_the_leaving_atom": 101}, {"atoms": "Ti6–O10", "group": "OH₂", "length_ang": 2.521, "bond_order": 0.13, "charge": -0.78, "hydrogen_bonds_accepted": 0, "angle_from_the_leaving_atom": 93}, {"atoms": "Ti6–O11", "group": "OH₂", "length_ang": 2.129, "bond_order": 0.34, "charge": -0.72, "hydrogen_bonds_accepted": 0, "angle_from_the_leaving_atom": 85}]}, {"point": "held point 1", "what": "No lower saddle was found for this part, in which Ti6–N5 breaks. In its place this is the structure relaxed with N5–Ti6 held apart, from which DFT falls to the bonded side when it's let go.", "force_left_on_that_bond_eV_per_ang": 0.04, "free_energy_at_25_C_kJ_per_mol": {"ωB97M-V": -17.1, "PBE0-D3(BJ)": -5.4, "r²SCAN-D4": -14.8, "LC-ωPBE-D3(BJ)": -10.2, "ωB97M-V in C-PCM": -28.0}, "energy_without_thermal_terms_by_ωB97M-V_kJ_per_mol": -91.4, "centre": "Ti6", "centre's_charge": 1.43, "centre's_neighbours": [{"atoms": "Ti6–N5", "group": "NH₂(Ti), which leaves", "length_ang": 3.689, "bond_order": 0, "charge": -0.9, "hydrogen_bonds_accepted": 0}, {"atoms": "Ti6–O7", "group": "O", "length_ang": 1.632, "bond_order": 1.99, "charge": -0.65, "hydrogen_bonds_accepted": 0, "angle_from_the_leaving_atom": 168}, {"atoms": "Ti6–O8", "group": "OH", "length_ang": 1.874, "bond_order": 0.82, "charge": -0.8, "hydrogen_bonds_accepted": 1, "angle_from_the_leaving_atom": 75}, {"atoms": "Ti6–O9", "group": "OH₂", "length_ang": 2.061, "bond_order": 0.41, "charge": -0.71, "hydrogen_bonds_accepted": 0, "angle_from_the_leaving_atom": 90}, {"atoms": "Ti6–O12", "group": "OH₂", "length_ang": 2.132, "bond_order": 0.32, "charge": -0.7, "hydrogen_bonds_accepted": 0, "angle_from_the_leaving_atom": 65}, {"atoms": "Ti6–O13", "group": "OH₂", "length_ang": 2.095, "bond_order": 0.36, "charge": -0.72, "hydrogen_bonds_accepted": 0, "angle_from_the_leaving_atom": 68}]}, {"point": "the products' complex", "molecules": "TiH₁₀NO₅⁺ + TiH₆O₅", "free_energy_at_25_C_kJ_per_mol": {"ωB97M-V": -108.4, "PBE0-D3(BJ)": -87.9, "r²SCAN-D4": -103.9, "LC-ωPBE-D3(BJ)": -100.2, "ωB97M-V in C-PCM": -129.3}, "energy_without_thermal_terms_by_ωB97M-V_kJ_per_mol": -185.1, "centre": "Ti6", "centre's_charge": 1.54, "centre's_neighbours": [{"atoms": "Ti6–N5", "group": "NH₃(Ti), which leaves", "length_ang": 6.382, "bond_order": 0, "charge": -0.78, "hydrogen_bonds_accepted": 0}, {"atoms": "Ti6–O7", "group": "OH", "length_ang": 1.871, "bond_order": 0.81, "charge": -0.81, "hydrogen_bonds_accepted": 1}, {"atoms": "Ti6–O8", "group": "OH₂", "length_ang": 2.192, "bond_order": 0.28, "charge": -0.74, "hydrogen_bonds_accepted": 0}, {"atoms": "Ti6–O9", "group": "OH", "length_ang": 1.837, "bond_order": 0.94, "charge": -0.8, "hydrogen_bonds_accepted": 0}, {"atoms": "Ti6–O10", "group": "OH", "length_ang": 1.817, "bond_order": 1.03, "charge": -0.76, "hydrogen_bonds_accepted": 0}, {"atoms": "Ti6–O11", "group": "OH", "length_ang": 1.89, "bond_order": 0.74, "charge": -0.82, "hydrogen_bonds_accepted": 1}]}], "barrier": {"at_25_C_kJ_per_mol": {"ωB97M-V": 30.2, "PBE0-D3(BJ)": 26.0, "r²SCAN-D4": 27.8, "LC-ωPBE-D3(BJ)": 29.7, "ωB97M-V in C-PCM": 31.5}, "range_over_the_methods_kJ_per_mol": 5.5, "that_range_as_percent_of_ωB97M-V's_barrier": 18, "by_ωB97M-V_it_runs": "from the reactants' complex to held point 1", "its_parts_by_ωB97M-V_kJ_per_mol": {"energy_in_a_vacuum": 33.9, "the_continuum": 6.3, "zero_point_energy": -9.0, "thermal_enthalpy": 0.1, "minus_T_times_entropy": -1.1}, "the_same_rise_by_the_structures'_B3LYP-D4_kJ_per_mol": 21.2}, "rates": [{"celsius": 25, "barrier_by_ωB97M-V_kJ_per_mol": 30.2, "log10_of_the_rate_per_second_with_1_mol_per_L_of_etchant": {"ωB97M-V": 7.5, "PBE0-D3(BJ)": 8.2, "r²SCAN-D4": 7.9, "LC-ωPBE-D3(BJ)": 7.6, "ωB97M-V in C-PCM": 7.3}}, {"celsius": 80, "barrier_by_ωB97M-V_kJ_per_mol": 30.2, "log10_of_the_rate_per_second_with_1_mol_per_L_of_etchant": {"ωB97M-V": 8.4, "PBE0-D3(BJ)": 9.0, "r²SCAN-D4": 8.8, "LC-ωPBE-D3(BJ)": 8.5, "ωB97M-V in C-PCM": 8.2}}, {"celsius": 160, "barrier_by_ωB97M-V_kJ_per_mol": 30.3, "log10_of_the_rate_per_second_with_1_mol_per_L_of_etchant": {"ωB97M-V": 9.3, "PBE0-D3(BJ)": 9.8, "r²SCAN-D4": 9.6, "LC-ωPBE-D3(BJ)": 9.4, "ωB97M-V in C-PCM": 9.1}}], "net_reaction": {"about": "That bond's reaction with the neutral reagent, between separate molecules in the continuum with no explicit water, each at 1 mol/L but for water, which is pure. The form of [OH][Ti]([OH])([OH])[NH][Ti]([OH])([OH])[OH] that is used has NH₂(Ti)(Ti) and O(Ti) in place of the named form's NH(Ti)(Ti) and OH(Ti), since none was found that is clearly lower by ωB97M-V. The form of [NH2][Ti]([OH])([OH])[OH] that is used has NH₃(Ti) and O(Ti) in place of the named form's NH₂(Ti) and OH(Ti), since none was found that is clearly lower by ωB97M-V. Against eight measured equilibria, ωB97M-V's net reactions are 28 kJ/mol (109%) too favourable for the four in which HF replaces a borate's OH, and 6 (47%) off on average for the rest.", "smiles": "O + [OH][Ti]([OH])([OH])[NH][Ti]([OH])([OH])[OH] >> [NH2][Ti]([OH])([OH])[OH] + [OH][Ti]([OH])([OH])[OH]", "free_energy_at_25_C_kJ_per_mol": {"ωB97M-V": -76.1, "PBE0-D3(BJ)": -71.9, "r²SCAN-D4": -77.0, "LC-ωPBE-D3(BJ)": -73.9, "CCSD(T)": -69.2, "ωB97M-V in C-PCM": -82.9}, "energy_without_thermal_terms_by_ωB97M-V_kJ_per_mol": -48.1}, "starts_in_the_search": 11468, "doubts": ["Some of these results are doubtful; see the notes after them."], "series": ["M(OH)₃–NHM(OH)₃, in which what changes is the element M", "Ti(OH)₂–NHTi(OH)₃, with OH or OOH on the centre, in which what changes is the number of OOH groups on the centre", "Ti(OH)₃–NHTi(OH)₃ with each etchant"], "structures_ang": {"the separate cluster": ["O -1.784 1.946 2.010", "Ti -0.697 1.406 0.672", "O -1.638 1.159 -0.832", "O 0.791 2.394 0.496", "N 0.000 -0.473 1.007", "Ti 0.756 -1.476 -0.692", "O 0.204 -3.247 -0.620", "O 2.405 -1.331 -0.642", "O 0.018 -0.562 -2.168", "H -1.512 2.512 2.752", "H -1.165 0.615 -1.519", "H 1.281 2.616 -0.314", "H 0.718 -0.446 1.741", "H 0.811 -3.989 -0.480", "H -0.771 -1.042 1.382", "H 0.583 -0.082 -2.792"], "the reactants' complex": ["O -1.957 0.297 1.377", "Ti -1.707 -1.111 0.225", "O -3.105 -2.125 -0.357", "O -0.937 -2.279 1.420", "N 0.009 -1.049 -0.910", "Ti 1.244 0.724 -1.124", "O 2.372 2.553 -0.728", "O -0.239 1.639 -1.904", "O 2.195 0.283 -2.386", "O 0.306 1.786 0.962", "O 2.409 -0.108 0.452", "O 1.244 -1.056 2.600", "O -2.370 0.237 -1.344", "H -2.779 0.810 1.440", "H -3.264 -3.004 0.024", "H 0.922 -0.353 3.185", "H 0.631 -1.809 -0.621", "H 1.905 3.219 -0.197", "H -0.207 1.817 -2.857", "H -0.258 -1.264 -1.878", "H 2.731 3.018 -1.501", "H -0.540 1.336 1.192", "H 0.875 1.655 1.736", "H 3.090 -0.750 0.200", "H 1.971 -0.454 1.293", "H -0.657 -3.187 1.218", "H 0.432 -1.500 2.258", "H -1.625 0.861 -1.620", "H -2.691 -0.187 -2.156"], "held point 1": ["O 2.006 -0.675 0.551", "Ti 1.505 -0.390 -1.272", "O 2.668 -0.803 -2.622", "O 1.721 1.470 -1.144", "N -0.323 -0.257 -1.741", "Ti -1.134 1.280 1.513", "O -1.708 2.164 2.759", "O -1.754 -0.485 1.645", "O 0.730 0.758 2.221", "O 1.053 -2.525 -1.125", "O -0.940 -2.857 0.571", "O -2.601 1.581 -0.005", "O -0.125 2.620 0.259", "H 2.049 -1.584 0.886", "H 2.426 -1.041 -3.531", "H 2.111 2.002 -1.854", "H -0.980 -1.035 -1.757", "H -2.753 2.483 -0.331", "H -2.322 -0.732 2.391", "H 1.290 0.182 1.577", "H 0.841 -2.976 -1.957", "H 1.302 1.470 2.548", "H 0.299 -2.718 -0.488", "H -1.211 -1.982 0.954", "H -0.718 -3.412 1.334", "H -0.803 0.630 -1.886", "H -3.476 1.181 0.133", "H 0.223 3.422 0.681", "H 0.624 2.232 -0.309"], "the products' complex": ["O 0.405 3.435 0.576", "Ti -0.220 2.024 0.020", "O 0.248 0.725 1.614", "O 1.096 1.289 -1.108", "N -1.356 2.897 -1.637", "Ti 1.142 -2.647 0.302", "O -0.673 -2.387 -0.071", "O 1.415 -1.295 -1.401", "O 2.066 -3.860 -0.721", "O 0.951 -3.706 1.766", "O 1.983 -1.194 1.170", "O -1.512 0.088 -0.748", "O -2.139 2.238 1.089", "H 1.938 1.750 -1.244", "H 0.479 1.144 2.458", "H 1.279 -0.304 -1.283", "H -0.740 3.375 -2.300", "H -2.568 1.428 1.412", "H 0.936 -1.540 -2.207", "H -1.869 2.185 -2.164", "H -1.315 -2.861 0.480", "H 0.527 -3.520 2.618", "H -2.041 3.587 -1.317", "H 2.371 -1.384 2.038", "H -1.212 -0.819 -0.474", "H -2.466 0.107 -0.583", "H 0.936 0.005 1.446", "H 2.484 -3.625 -1.564", "H -2.144 2.863 1.832"]}, "notes_on_the_results": {"doubts": ["The highest point of the climb is held point 1, and no saddle, so the barrier is only a rough one."]}, "run_times": ["search by a learned potential (OrbMol-v2) plus a model of solvation (29 atoms): 840 s on 32 vCPUs (AMD EPYC).", "convergence of saddles, with the descents to their ends, by B3LYP-D4 in C-PCM water, in PySCF, 2 runs (29 atoms): 714 to 920 s each on 16 vCPUs (AMD EPYC, Intel Xeon).", "relaxation of the lowest candidates by B3LYP-D4 in C-PCM water, in PySCF, 4 runs (29 atoms): 450 to 920 s each on 16 vCPUs (AMD EPYC, Intel Xeon).", "search by a learned potential (OrbMol-v2) plus a model of solvation, 10 runs (10 to 29 atoms): 38 to 1,316 s each on 16 vCPUs (AMD EPYC, Intel Xeon).", "vibrations by B3LYP-D4 in C-PCM water, in PySCF, 5 runs (29 atoms): 1,108 to 1,372 s each on 32 vCPUs (AMD EPYC).", "def2-TZVPD single points in PySCF, in four functionals in SMD water, and in ωB97M-V also in C-PCM and a vacuum, 6 runs (29 atoms): 990 to 1,422 s each on 8 vCPUs (AMD EPYC, Intel Xeon).", "relaxation of the lowest candidates by B3LYP-D4 in C-PCM water, in PySCF, 2 runs (16 atoms): 279 to 288 s each on 8 vCPUs (AMD EPYC).", "vibrations by B3LYP-D4 in C-PCM water, in PySCF, 2 runs (16 atoms): 328 to 346 s each on 16 vCPUs (AMD EPYC).", "def2-TZVPD single points in PySCF, in four functionals in SMD water, and in ωB97M-V also in C-PCM and a vacuum, 6 runs (3 to 16 atoms): 18 to 604 s each on 4 vCPUs (AMD EPYC).", "relaxation of the lowest candidates by B3LYP-D4 in C-PCM water, in PySCF, 4 runs (3 to 13 atoms): 17 to 163 s each on 4 vCPUs (AMD EPYC).", "vibrations by B3LYP-D4 in C-PCM water, in PySCF, 4 runs (3 to 13 atoms): 7 to 167 s each on 4 vCPUs (AMD EPYC, Intel Xeon).", "search by a learned potential (OrbMol-v2) plus a model of solvation, 3 runs (3 to 10 atoms): 10 to 238 s each on 4 vCPUs (AMD EPYC, Intel Xeon)."]}